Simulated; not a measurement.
{"formula": "RuMo2Se4", "space_group": "P-1", "property": "point defect", "of": {"defect": "Cl on Se's site", "site": ["Se", "2i", 0.2769, 0.7873, 0.7835]}, "method": {"name": "DD-RSH-CAM supercell at one k-point, with the atoms held where r²SCAN left them after a search in PBEsol, and corrected for its size", "program": "VASP 6.6.1, with our DFT code for the band gap and the permittivities, and pydefect 0.10.1 for the correction", "known_error": "Seventeen donors' levels were 0.19 eV from measured ones on average, but the six deeper than 0.1 eV were 0.4 off and the worst 1.7."}, "notes": ["Only the nearest neighbours are listed, so longer bonds may be left out.", "A shallow level's depth isn't the hybrid's own, since the model takes its mass and permittivity from the study in r²SCAN."], "caution": "Some of these results are doubtful; see the notes after them.", "structure": {"cell": {"a": 6.705, "b": 6.709, "c": 6.814, "alpha": 92.14, "beta": 94.38, "gamma": 94.02}, "sites": [["Ru", "2i", 0.0504, 0.4108, 0.238], ["Mo", "2i", 0.0845, 0.7625, 0.448], ["Mo", "2i", 0.2633, 0.4589, 0.5906], ["Se", "2i", 0.1222, 0.285, 0.8825], ["Se", "2i", 0.2304, 0.1311, 0.3809], ["Se", "2i", 0.2769, 0.7873, 0.7835], ["Se", "2i", 0.3705, 0.6265, 0.2716]], "relaxed_in": "r²SCAN", "starting_structure": "a calculated one from the Materials Project"}, "values": {"host_band_gap_eV": 0.91, "stable_charges": [1, 0], "transition_levels": [{"charges": "+1/0", "above_valence_band_eV": 0.87, "below_conduction_band_eV": 0.03, "kind": "shallow donor"}]}, "ground_state": {"method": "r²SCAN", "program": "our DFT code", "energy_above_hull_meV_per_atom": 0, "magnetic_order": "none"}, "notes_on_the_results": {"notes": ["Charges from +1 to −1 were calculated, in a supercell of 56 atoms whose images lie 10.9 Å apart. There, at one mean-value k-point, away from Γ, VASP relaxed twelve defect structures with PBEsol, and then, with r²SCAN, the best at each charge that the defect held. A relaxation stops, often at its first step in the second functional, once it is predicted to gain under 4 meV more in the first or 8 meV in the second, and that gain is counted. One that runs out of steps may have up to 50 meV left. The size correction (after Kumagai and Oba) uses a static permittivity of 13.6 to 18.0 by axis. Of three sites it is on the one that is lowest at a charge of +1, by 0.35 and 0.38 eV in PBEsol. Its other charges were started only there, and on another site its levels may differ. Of the four sites that Se has, only three were calculated.", "VASP then ran DD-RSH-CAM on two of the defect's structures and on the perfect cell, with the atoms held. Those are the states that were stable in r²SCAN or might become so, and the hybrid hasn't tested any other charge. The valence-band top is the perfect cell's highest level, moved by r²SCAN's step from its k-point to the true top, and the gap of 0.9 eV is DD-RSH-CAM's by our DFT code. DD-RSH-CAM's share of exact exchange falls from 100% at short range to 7% at long range, which is the inverse of the crystal's electronic permittivity, and is half way between at 0.4 Å. Where a band edge is made of d levels whose shell isn't full, DD-RSH-CAM's gap can be far too wide: by 1 to 3 eV in the monoxides from MnO to NiO (Liu et al., 2020, J. Phys.: Condens. Matter 32, 015502). In our tests it is 0.7 eV too wide in TiO₂, whose shell is empty, and in LiCoO₂, whose cobalt has no moment, it is 6.5 eV where HSE06 gives 4.2.", "As the Fermi level rises through the gap, the defect's charge goes from +1 to 0. (+1/0) is shallow: no deeper state of its electron was found, and a hydrogen-like model with a calculated band mass of 0.61 free-electron masses binds it by roughly 0.034 eV. No negative state was found to be stable in the gap.", "Counting from the valence-band top, the study from r²SCAN's energies, in HSE06's gap of 0.9 eV, has (+1/0) shallow, about 0.034 eV from the conduction-band bottom by a hydrogen-like model.", "At a charge of +1, it has 1 Ru at 2.42 Å and 2 Mo at 2.47 Å, where Se had 1 Ru at 2.48 Å and 2 Mo at 2.52 Å.", "This method can miss carriers that trap themselves on low-spin Co in its oxides, so it may miss one on Ru here, and a shallow level may in truth be deep. At a charge of −1 the extra electrons spread widely from each of the search's usual starting structures that settled in PBEsol, whose conduction band lies too low. So four distorted starting structures were relaxed again at a k-point where that band lies 0.21 eV higher. None gave a settled structure with those electrons localised in the gap. A DX centre isn't ruled out.", "The remaining notes are on the crystal's structure and ground state.", "At its size, the gap in r²SCAN is typically 20 to 40% too narrow, by our tests, and can be under half the real one."]}, "run_times": {"this_property": ["Our DFT code, r²SCAN DFPT permittivity and Born charges with their ground state (14 atoms, 128 k-points, further k-points of its own for the field's response): 4.6 min on 16 vCPUs (AMD EPYC).", "Our DFT code, RPA@r²SCAN dielectric matrix at one q-point with its ground state (14 atoms, 2 k-points, 1,271 empty bands, 150 eV screening cutoff): 45 s on 16 vCPUs (AMD EPYC).", "Our DFT code, DD-RSH-CAM single point, 2 runs (14 atoms, 48 k-points): 7.1 to 7.2 min each on 16 vCPUs (AMD EPYC).", "Our DFT code, DD-RSH-CAM's screened stand-in single point with band energies (14 atoms, 48 k-points, bands at 1 k-point): 7.8 min on 16 vCPUs (AMD EPYC).", "Our DFT code, r²SCAN single point (14 atoms, 36 k-points): 13 s on 4 vCPUs (AMD EPYC).", "Our DFT code, HSE06 single point with band energies (14 atoms, 48 k-points, bands at 1 k-point): 6.0 min on 16 vCPUs (AMD EPYC).", "Our DFT code, HSE06 single point (14 atoms, 48 k-points): 3.4 min on 16 vCPUs (Intel Xeon).", "Our DFT code, r²SCAN single point with band energies (14 atoms, 72 k-points, bands at 4 k-points): 12 s on 16 vCPUs (Intel Xeon).", "Our DFT code, r²SCAN DFPT Γ-point phonons, permittivity and Born charges with their ground state (14 atoms, 128 k-points, further k-points of its own for the field's response): 6.6 min on 16 vCPUs (AMD EPYC).", "pydefect, finite-size charge corrections, 12 runs: 2 to 3 s each on 4 vCPUs (AMD EPYC), summing to 34 s.", "Its runs, timed or not, include those on the perfect crystal, and the semilocal search for the defect's structures."]}}